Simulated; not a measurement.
{"property": "XPS core-level shifts at a defect", "host": "monoclinic HfO₂", "formula": "HfO2", "space_group": "P2_1/c", "defect": "Zr on a site of Hf next to an interstitial Cu", "symbol": "Zr_Hf–Cu_i(+3)", "charge": 3, "series": ["Core-level shifts of Zr in monoclinic HfO₂", "Core-level shifts of the host's atoms around a guest on a site of Hf next to an interstitial Cu in monoclinic HfO₂"], "method": "Every value is calculated by DFT, and not measured, in the plane-wave PAW program VASP 6.6.1. The cell has 144 sites, on a lattice from r²SCAN in our DFT code, with one mean-value k-point, a cutoff of 410 eV, a finer grid for the density than usual and the PAW files Cu, Hf_sv_GW, O and Zr_sv. The start is the lowest state of this charge in an earlier search of many sites, shapes and spins, in r²SCAN and HSE06. Its relaxation is in the meta-GGA r²SCAN, as a closed shell. That state's bonds, charges and core levels are used to choose at most three atoms, within 5.5 Å of the defect. On that structure, r²SCAN, the screened hybrid HSE06 and the GGA PBEsol give each one's binding energy as the difference of two total energies (ΔSCF), without and with a whole core hole. Its electron leaves the cell, the valence electrons relax, and the atoms and the other core electrons are held. The hole has no spin, and there is no spin–orbit coupling. Such an energy holds a constant of the PAW file, so only its shift is given, from a reference in the same supercell. Our own code aligns each cell with the perfect one by its far atoms' core levels, and takes out the potential of a charged defect's images, as Kumagai and Oba's point charges (Phys. Rev. B 89, 195205) in the crystal's calculated static permittivity. Bader charges are from critic2, with the smooth valence density summed in the whole density's basins, so they can differ from all-electron ones. The warm-ups start from neutral atoms' density, which in a charged cell draws a harmless warning from VASP's mixer (BRMIX).", "definitions": "A positive shift is to a higher binding energy. It's that between two peaks of one sample, with one Fermi level, in the limit of few defects. A defect that moves the Fermi level also moves all the peaks together, which isn't counted. A charged defect's own potential is counted, with no screening by free carriers or by a nearby defect of the other sign. The initial-state part is from the Kohn–Sham core level in the ground state, and the screening part is the rest, which is negative where the electrons screen the hole better than at the reference. The final state is the one that an SCF with a closed shell reached, and there are no satellites, widths or intensities. Few atoms lie beside a dilute defect, so a shift doesn't show that its peak could be seen. A small v is a vacancy.", "lab_check": "This method missed its lab check, whose mark was a mean miss of 25%. On 36 shifts of a host's atom with one or two known bonds changed, r²SCAN's mean miss was 0.63 eV, or 56% of the measured shifts' mean size (59% in HSE06 and 52% in PBEsol). Of the 34 that were measured at 0.3 eV or more, it gave 33 the right sign and 1 almost no shift, but it gave the smaller shift of Si–H in silicon the wrong sign. All are lines of O, C, Si, Ge or As, so no metal's line was checked, and none was measured at a lone defect in a bulk crystal. They are of the same bond at a surface, at an interface or in a film, where its strain, screening and charge differ. Our shift was too large in 13 of the 14 where our defect was charged (mostly O–H), and too small in 15 of the 22 where it was neutral. On 6 shifts between two forms of a guest, mostly in heavily doped or implanted samples, r²SCAN's mean miss was 2.55 eV (89%), with every sign right. Most of that miss is from two shifts in SiO₂ between forms of opposite charge, which it made about 2.5 times too large.", "known_error": "In our tests in r²SCAN, a cell about twice as large moved 35 shifts at 16 charged defects by a mean 0.02 eV (1.5% of their mean size) and at most 0.08, and 12 shifts at 6 neutral ones by a mean 0.04 eV (6%) and at most 0.15, at a deep defect in silicon. A cutoff of 600 eV with harder PAW files for the light elements moved 20 shifts by a mean 0.01 eV (0.7%). Like atoms' core levels in the perfect cells differ by up to 0.04 eV, and mostly by under 0.01, so a shift of under 0.1 eV means little. Searching 61 defects again, with three times the random moves, found a lower state at 7 of their 183 stable charges (4%).", "lines": [{"line": "Cu 2p", "atom": "Cu1", "which": "the defect's own Cu", "neighbours_in_r²SCAN": "4 O at 1.82 to 1.83 Å and 2 Hf at 2.58 Å", "Bader_charge_in_r²SCAN_e": 1.13, "against": "the line of Cu_Hf(-3) in the same crystal", "no_value": {"r²SCAN": "With the core hole, the far atoms feel about half of the usual charge or less, by a rough test of ours. So unless a filled defect level is only polarised, the valence band may have given the defect much of an electron, leaving a hole spread over the cell, whose energy this cell can't give."}}, {"line": "Zr 3d", "atom": "Zr2", "which": "the defect's own Zr", "neighbours_in_r²SCAN": "7 O at 2.04 to 2.32 Å", "Bader_charge_in_r²SCAN_e": 2.69, "against": "the line of Zr_Hf(0) in the same crystal", "shift_eV": {"r²SCAN": 0.74, "HSE06": 0.75, "PBEsol": 0.69}, "agreement_between_methods": "The three methods agree on the sign. They span 0.06 eV, or 8% of their mean size.", "parts_in_r²SCAN_eV": {"initial_state": 0.74, "screening": 0.0}, "alignment_and_images_included_in_r²SCAN_eV": 0.61, "reference_sites_in_r²SCAN": [{"neighbours": "7 O at 2.05 to 2.26 Å", "Bader_charge_e": 2.67}]}, {"line": "O 1s", "atom": "O5", "which": "the O whose bonds the defect changes most, or one of several such, which is on or near a site of its own, 1.8 Å from the nearest part of the defect", "neighbours_in_r²SCAN": "1 Cu at 1.83 Å, 2 Hf at 2.18 to 2.20 Å and 1 Zr at 2.32 Å", "Bader_charge_in_r²SCAN_e": -1.17, "against": "the line of O on the same kind of site in the perfect crystal", "note": "With the hole the lowest empty level lies only 0.17 eV in r²SCAN and 0.15 eV in PBEsol above the highest filled one, at this k-point, and the far atoms feel only part of the charge that they do of a hole in the perfect crystal (71% in PBEsol). So some charge may have fallen towards that hole, or another final state may lie close by, and this shift is less sure.", "shift_eV": {"r²SCAN": 1.4, "HSE06": 1.61, "PBEsol": 1.33}, "shift_from_the_mean_line_of_all_its_sites_eV": {"r²SCAN": 1.16, "HSE06": 1.35, "PBEsol": 1.09}, "agreement_between_methods": "The three methods agree on the sign. They span 0.28 eV, or 19% of their mean size.", "parts_in_r²SCAN_eV": {"initial_state": 1.98, "screening": -0.58}, "alignment_and_images_included_in_r²SCAN_eV": 0.64, "reference_sites_in_r²SCAN": [{"share": 0.5, "neighbours": "4 Hf at 2.14 to 2.25 Å", "Bader_charge_e": -1.36, "shift_from_the_mean_eV": 0.24}, {"is_this_atom's": true, "share": 0.5, "neighbours": "3 Hf at 2.04 to 2.14 Å", "Bader_charge_e": -1.3, "shift_from_the_mean_eV": -0.24}]}], "structure_in_r²SCAN": {"shape": "One Cu lies between the sites, with 4 O at 1.82 to 1.83 Å and 2 Hf at 2.58 Å. One Zr lies on a 7-fold site of Hf, with 7 O at 2.04 to 2.32 Å. Those two atoms are 3.81 Å apart.", "largest_force_eV_per_Å": 0.03, "triplet_above_the_closed_shell_at_this_structure_and_k_point_eV": 1.25, "nearest_and_most_shifted_atoms": {"columns": "atom, x, y and z (Å from the defect's middle), Bader charge (e), and initial-state shift (eV; Cu 2p, Hf 4f, O 1s and Zr 3d) from its own site in the perfect crystal, or for one of the defect's own atoms from its reference", "rows": ["Cu1 -0.403 0.076 -1.858 +1.13 +8.72", "Zr2 0.404 -0.076 1.858 +2.69 +0.74", "O3 0.059 -1.507 -2.638 -1.16 +2.02", "O4 -0.858 1.660 -1.072 -1.16 +2.04", "O5 -0.404 -0.728 -0.215 -1.17 +1.98", "O6 -0.401 0.881 -3.503 -1.17 +1.95", "O7 -0.764 -1.626 2.485 -1.29 +0.60", "O8 -1.375 0.966 1.537 -1.29 +0.74", "O9 1.054 1.350 3.251 -1.34 +0.56", "O10 1.903 -1.266 0.822 -1.36 +0.68", "O11 1.478 1.428 0.613 -1.35 +0.59", "O12 1.552 -1.167 3.467 -1.35 +0.50", "Hf13 1.550 -0.143 -3.530 +2.61 +0.70", "Hf14 -2.352 0.300 -0.179 +2.61 +0.74", "O15 -2.731 -1.160 -1.710 -1.36 +0.63", "O16 1.930 1.315 -1.998 -1.36 +0.63", "Hf17 -1.702 2.547 -2.945 +2.67 +0.80", "Hf18 0.902 -2.390 -0.761 +2.67 +0.84", "O19 -3.186 -1.239 0.915 -1.34 +0.82", "O20 -3.757 1.460 0.728 -1.33 +0.76"]}, "references": {"Cu_Hf(-3)": "One Cu lies 0.73 Å from a 7-fold site of Hf, with 4 O at 1.96 to 2.48 Å.", "Zr_Hf(0)": "One Zr lies on a 7-fold site of Hf, with 7 O at 2.05 to 2.26 Å."}, "primitive_cell_Å": ["5.1136 0.0000 -0.0068", "0.0000 5.1816 0.0000", "-0.8647 0.0000 5.2237"], "supercell_matrix": [[-1, 2, -1], [1, 2, 1], [2, -1, -1]], "nearest_image_Å": 12.4}, "run_times": ["r²SCAN relaxation in VASP, with core levels and a triplet's single point, 3 runs (144 to 145 atoms): 534 to 3,014 s each on 16 vCPUs (AMD EPYC, Intel Xeon).", "r²SCAN relaxation of the perfect cell in VASP, with core levels (144 atoms): 401 s on 16 vCPUs (AMD EPYC).", "r²SCAN single point in VASP, and its Bader charges in critic2, 4 runs (144 to 145 atoms): 386 to 706 s each on 16 vCPUs (AMD EPYC).", "r²SCAN single points without a core hole and with each, in VASP, from a semilocal warm-up, 4 runs (144 to 145 atoms): 464 to 1,758 s each on 16 vCPUs (AMD EPYC, Intel Xeon).", "HSE06 single point without a core hole, in VASP, from a semilocal warm-up, 3 runs (144 to 145 atoms): 1,418 to 2,685 s each on 16 vCPUs (AMD EPYC).", "HSE06 single point with a core hole, in VASP, from a semilocal warm-up, 5 runs (144 to 145 atoms): 1,078 to 13,553 s each on 16 vCPUs (AMD EPYC, Intel Xeon).", "PBEsol single points without a core hole and with each, in VASP, from a semilocal warm-up, 3 runs (144 to 145 atoms): 275 to 1,299 s each on 16 vCPUs (AMD EPYC, Intel Xeon).", "PBEsol single point without a core hole, in VASP, from a semilocal warm-up (144 atoms): 178 s on 16 vCPUs (AMD EPYC)."]}